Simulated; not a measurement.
{"formula": "HfRh4Zn2Ga", "space_group": "P4/mmm", "property": "optical response and colour of a metal", "method": {"name": "r²SCAN", "program": "dft", "known_error": "In our tests on 21 metals, its reflectance near 633 nm missed the measured one by 4 percentage points in the median, but by 19 to 28 in copper, TiN and AuAl₂, and in an earlier test by 38 in VN."}, "notes": ["The spectrum is that of independent particles, without local fields or spin–orbit coupling. The free electrons' damping isn't calculated, but taken as 0.1 eV. The transitions between bands are smeared by 0.1 eV, and their lifetimes, which would smooth peaks and dips, are left out.", "A reflectance is a flat surface's at normal incidence, and the colour is that of its mirror reflection in daylight. They and ε are means over polarisations. The film is free-standing and has that mean ε, and the sunlight is AM1.5G. The sphere is far smaller than the wavelength, and a value for a range is a mean over photon energy.", "The lowest plasmon is taken as the first energy at which ε₁ rises through zero with an ε₂ under 2, or under 5 if that zero is sharp. The strongest peak of energy loss can lie far higher. Over 8 eV ε₁ often grazes zero, so the plasmon can be many eV wide, and another zero could have counted. Its energy hasn't been tested against measurement."], "values": {"unscreened_plasma_energy_of_free_electrons_eV": 3.87, "polarisation_of_plasmon_and_onset": "none, as they are those of the mean ε", "lowest_plasmon_eV": 14.32, "interband_onset_eV": null, "reflectance_percent": {"450 nm": 48, "550 nm": 51, "633 nm": 47, "650 nm": 48}, "permittivity_at_633_nm": {"ε1": 7.2, "ε2": 18}, "interband_ε2": {"0.5 eV": 26, "0.75 eV": 25, "1 eV": 23, "1.25 eV": 22, "1.5 eV": 24, "2 eV": 18, "3 eV": 17, "5 eV": 8.4}, "colour_CIELAB": {"L*": 76, "a*": -3, "b*": 1, "C*": 3}, "sunlight_absorbed_by_an_opaque_piece_percent": 48, "daylight_through_a_10_nm_film_percent": 22, "width_of_hyperbolic_range_eV": 0.0, "absorption_of_a_small_sphere_in_water_um2_per_um3": {"400 to 700 nm": 12, "700 to 1350 nm": 5.0}, "mean_interband_ε2_from_800_to_2500_nm": 24}, "structure": {"cell": {"a": 4.292, "c": 6.166}, "sites": [["Hf", "1a", 0, 0, 0], ["Rh", "4i", 0, 0.5, 0.262], ["Zn", "1b", 0, 0, 0.5], ["Zn", "1c", 0.5, 0.5, 0], ["Ga", "1d", 0.5, 0.5, 0.5]], "relaxed_in": "r²SCAN", "starting_structure": "a calculated one from the Open Quantum Materials Database"}, "ground_state": {"method": "r²SCAN", "program": "dft", "energy_above_hull_meV_per_atom": 0, "magnetic_order": "none"}, "notes_on_the_results": {"notes": ["The free electrons' plasma energy is 3.87 eV (3.8 across c and 3.9 along c). The mean ε₁ first rises through zero at 0.76 eV, but with an ε₂ of 28 that is too damped to count as a plasmon. The lowest zero that is sharp, or has little loss, is the plasmon at 14.32 eV.", "Up to 8 eV, the mean ε₂ of the transitions between bands has a local peak of 11 at 5.6 eV. It is already over 1 at 0.3 eV, the lowest energy that is looked at, so no onset is given. A clear window, in which it stays under 1 just above the plasmon, is looked for only where the plasmon lies under 5 eV.", "At 633 nm, depending on the polarisation, it reflects 50% across c and 43% along c, a contrast of 7 points.", "The absorption of a small sphere of it in water has no strong, clear peak between 0.5 and 5 eV, but rises to 48 μm² per μm³ by 5 eV. The sphere's plasmon needs ε₁ near −3.5 and a small ε₂.", "From 2.89 eV to 4.16 eV, ε₁ is negative for one polarisation and positive for another, and that is the widest of several such stretches. But to count as hyperbolic it has to be larger in size than ε₂ in both, and no such range is 0.05 eV wide. Within that stretch it comes nearest at 3.00 eV, where ε is 2.6 + 15i across c and −3.5 + 20i along c."]}, "run_times": {"this_property": ["r²SCAN single point with independent-particle optics (8 atoms, 490 k-points, 61 empty bands, k·p interpolation between the k-points): 39 min on 4 vCPUs (AMD EPYC)."]}}